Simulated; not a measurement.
{"formula": "Zr2Fe", "space_group": "I4/mcm", "property": "core-level shift in X-ray photoemission", "of": {"line": "Fe 2p", "reference": "LaFePO, in space group 129"}, "method": {"name": "r²SCAN without spin–orbit coupling, with a core electron lifted to the Fermi level on one atom in a supercell of 24 atoms, and the valence electrons relaxed (ΔSCF). Our own script subtracts the reference crystal's result", "program": "VASP 6.6.1", "known_error": "Our only tests on magnets were ten lines of Fe, Co, Ni, NiO, Co₃Sn₂S₂, CuBi₂O₄ and VN (to which r²SCAN gives moments), of which divalent Cu's lay 1.5 eV below the measured one, and the others from 0.7 below to 0.4 above, while in ionic oxides without moments most lines were about 1 eV too high."}, "notes": ["A positive shift is a higher binding energy than the reference's. The initial-state part is from the level's depth in the ground state, and the screening part is positive where the hole is screened less well than in the reference. Satellites, vibrations and surfaces are left out.", "The level's depth is from the crystal's own cell, and the screening part from two runs of the supercell with the same settings, with the hole and without. There the hole's atom is a species of its own, and the others may have softer PAW files.", "The reference was calculated at its structure as relaxed in r²SCAN.", "The remaining notes are on the crystal's structure and ground state.", "r²SCAN puts the magnetic metals Cr, Fe and Co too low in energy beside many of their compounds, so one that has been made can seem unstable, most of all where that element is among its competing phases.", "r²SCAN can give a metal moments that are too large, or that the real one lacks, and can choose the wrong order."], "caution": "Some of these results are doubtful; see the notes after them.", "structure": {"cell": {"a": 6.626, "c": 5.197}, "sites": [["Zr", "8h", 0.1642, 0.6642, 0], ["Fe", "4a", 0, 0, 0.25]], "relaxed_in": "r²SCAN", "starting_structure": "a measured one from the Crystallography Open Database"}, "values": {"binding_energy_from_the_fermi_level_eV": 706.95, "binding_energy_shift_eV": 0.15, "initial_state_part_eV": 0.24, "screening_part_eV": -0.09, "counted_from": "the Fermi level", "reference_counted_from": "the Fermi level"}, "ground_state": {"method": "r²SCAN", "program": "our DFT code", "energy_above_hull_meV_per_atom": 112, "magnetic_order": "ferromagnetic"}, "notes_on_the_results": {"notes": ["The spins were started in the crystal's ferromagnetic order. The reference, LaFePO, is calculated with no moments allowed, so any shift includes what the moments themselves do. The calculated moment on Fe, if it is real, would split the line into a multiplet. That is left out, since the level is averaged over both spins, so a spectrum's tallest peak may lie elsewhere. The hole changes its atom's valence moment from 2.3 to 0.9 μB. A real line then has satellites, and this is the energy of its best screened part.", "The remaining notes are on the crystal's structure and ground state.", "Its cell's c ends 7% shorter than in the measured structure from which it began, which is beyond the usual error."]}, "run_times": {"this_property": ["VASP, r²SCAN ground state with its core levels, 2 runs: 5.0 min (6 atoms, 768 k-points, spin-polarised) and 13 min (8 atoms, 648 k-points) on 16 vCPUs (AMD EPYC).", "VASP, r²SCAN ΔSCF core-level binding energy from a ground state and a core-hole run, 2 runs: 12 min (24 atoms, 75 k-points, spin-polarised) and 51 min (64 atoms, 3×3×3 k-mesh) on 16 vCPUs (Intel Xeon).", "Together these used 22 vCPU-hours.", "Its runs, timed or not, include those on its reference."]}}